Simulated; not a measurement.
{"formula": "LaTa3O9", "space_group": "Pnma", "property": "point defect", "of": {"defect": "Ti on Ta's site", "site": ["Ta", "4a", 0, 0, 0]}, "method": {"name": "HSE06 supercell at one k-point, with the atoms held where r²SCAN left them after a search in PBEsol, and corrected for its size", "program": "VASP 6.6.1, with our DFT code for the band gap and the permittivities, and pydefect 0.10.1 for the correction", "known_error": "Only two deep acceptors' levels were checked, which were 0.06 and 0.13 eV deeper than measured."}, "notes": ["Where Ti has a partly filled d or f shell, its levels are less sure, since its structures and spins come from semilocal functionals, and a hybrid too can misplace such a shell.", "This Ti has no valence electron left to give once the defect's charge is −1, so at +1 the further holes are on the host's atoms. Only the nearest neighbours are listed, so longer bonds may be left out.", "In such a compound of Ta, HSE06's gap may be too wide as well as too narrow, and the levels' depths err with it.", "The remaining notes are on the crystal's structure and ground state.", "In a wide-gap oxide of Ti, V, Nb, Ta, Mo or W, the gap in r²SCAN is typically 0 to 15% below the measured edge of absorption, by our tests."], "caution": "Some of these results are doubtful; see the notes after them.", "values": {"host_band_gap_eV": 4.29, "stable_charges": null, "transition_levels": [{"charges": "+1/0", "above_valence_band_eV": null, "below_conduction_band_eV": null}, {"charges": "0/-1", "above_valence_band_eV": null, "below_conduction_band_eV": null}, {"charges": "-1/-2", "above_valence_band_eV": 3.85, "below_conduction_band_eV": 0.44}]}, "structure": {"cell": {"a": 6.589, "b": 7.685, "c": 12.528}, "sites": [["La", "4c", 0.0486, 0.25, 0.5231], ["Ta", "4a", 0, 0, 0], ["Ta", "8d", 0.2188, 0.0022, 0.2836], ["O", "4c", 0.1918, 0.25, 0.3186], ["O", "4c", 0.2938, 0.25, 0.7959], ["O", "4c", 0.4364, 0.25, 0.5204], ["O", "8d", 0.0271, 0.0327, 0.1565], ["O", "8d", 0.0899, 0.017, 0.6657], ["O", "8d", 0.2165, 0.5278, 0.4568]], "relaxed_in": "r²SCAN", "starting_structure": "a measured one from the Crystallography Open Database"}, "ground_state": {"method": "r²SCAN", "program": "our DFT code", "energy_above_hull_meV_per_atom": 0, "magnetic_order": "none"}, "notes_on_the_results": {"notes": ["Charges from +1 to −2 were calculated, in a supercell of 104 atoms whose images lie 10.1 Å apart. There, at one mean-value k-point, away from Γ, VASP relaxed twelve defect structures with PBEsol, and then, with r²SCAN, the best at each charge that the defect held. A relaxation stops, often at its first step in the second functional, once it is predicted to gain under 4 meV more in the first or 8 meV in the second, and that gain is counted. One that runs out of steps may have up to 50 meV left. The size correction (after Kumagai and Oba) uses a static permittivity taken as 30 to over 200 by axis. In our DFT code's perturbation theory with r²SCAN a polar vibration is too near zero in frequency to fix the permittivity, and that vibration is taken as real and very soft. Of two sites it is on the one that is lowest at a charge of −1, by 0.51 eV in PBEsol. Its other charges were started only there, and on another site its levels may differ.", "VASP then ran HSE06 on four of the defect's structures and on the perfect cell, with the atoms held. Those are the states that were stable in r²SCAN or might become so, with any other spin that lay lowest in PBEsol but that neither of the two could hold, and the hybrid hasn't tested any other charge. The valence-band top is the perfect cell's highest level, moved by r²SCAN's step from its k-point to the true top, and the gap of 4.3 eV is HSE06's by our DFT code. These values leave out spin–orbit coupling, which narrows the ground state's gap by 0.03 eV.", "The study in r²SCAN has these doubts. A hole traps itself beside it by 0.61 eV, and in the perfect crystal by 0.54 eV, so the defect hardly binds it, and the energy and levels at a charge of 0 aren't counted. The hybrid ran only on its structures, so a level beside a charge of 0 isn't settled here either.", "As the Fermi level rises through the gap, the defect's charge seems to go from +1 to 0, then −1, then −2. (+1/0) isn't settled, and came out 0.16 eV above the valence-band top and 4.13 eV below the conduction-band bottom. (0/−1) isn't settled, and came out 0.54 eV above the valence-band top and 3.75 eV below the conduction-band bottom. (−1/−2) lies 3.85 eV above the valence-band top and 0.44 eV below the conduction-band bottom.", "Counting from the valence-band top, the study from r²SCAN's energies, in the same gap, has (0/−1) at 0.61 eV; (−1/−2) at 3.97 eV. That study's energy at a charge of 0 isn't plain r²SCAN's, whose self-interaction tends to spread a carrier. The trapped hole's energy is taken from its orbital, as calculated in the same structure without that carrier. Not all of that study's levels are settled.", "At a charge of −1, it has 6 O at 1.92 to 2.02 Å, where Ta had 6 O at 1.96 to 1.98 Å. At a charge of −2, with one unpaired electron and 79% of the atoms' spin on one Ti, it has 6 O at 1.96 to 2.03 Å, where Ta had 6 O at 1.96 to 1.98 Å. At a charge of 0, with one unpaired electron and 85% of the atoms' spin on two O, it has 6 O at 1.87 to 2.21 Å, where Ta had 6 O at 1.96 to 1.98 Å. At a charge of +1, it has 6 O at 1.80 to 2.07 Å, where Ta had 6 O at 1.96 to 1.98 Å, and lies 0.3 Å off the site, and one O atom has moved 0.8 Å off its site, and two O have formed a bond of 1.52 Å.", "At a charge of −2, HSE06 leaves a force of 1.1 eV/Å, net of any in the perfect cell, on an atom, so that state might gain up to some tenths of an eV by relaxing. With self-interaction taken out, the study in r²SCAN traps a hole 0.61 eV from the valence-band top, at a charge of 0. Methods can differ by half an eV or more on such a carrier, even on one structure.", "No starting structure put a second hole into the first one's distortion, so a state with two may lie lower than any here, which would deepen its level or add one.", "Another form of this crystal is 4 meV per atom lower, so this one may be unstable to a distortion that this supercell can't hold."]}, "run_times": {"this_property": ["Our DFT code, r²SCAN single point (52 atoms, 18 k-points): 13 s on 16 vCPUs (AMD EPYC).", "Our DFT code, HSE06 single point (52 atoms, 8 k-points): 3.9 min on 16 vCPUs (AMD EPYC).", "Our DFT code, r²SCAN single point with band energies (52 atoms, 32 k-points, bands at 4 k-points): 14 s on 16 vCPUs (AMD EPYC).", "Our DFT code, r²SCAN DFPT Γ-point phonons, permittivity and Born charges with their ground state (52 atoms, 18 k-points, further k-points of its own for the field's response): 5.3 min on 16 vCPUs (AMD EPYC).", "Our DFT code, r²SCAN DFPT Γ-point phonons with their ground state (52 atoms, 72 k-points): 11 min on 16 vCPUs (AMD EPYC).", "pydefect, finite-size charge corrections, 22 runs: 2 to 5 s each on 4 vCPUs (AMD EPYC), summing to 79 s.", "Its runs, timed or not, include those on the perfect crystal, and the semilocal search for the defect's structures."]}}